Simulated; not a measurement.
{"formula": "C6H24F6N2O2Sn", "space_group": "C2/m", "property": "relaxed structure and formation energy", "method": {"name": "r²SCAN+rVV10", "program": "dft", "known_error": "On molecular and organic crystals with hydrogen in our tests, none with a Hubbard U, it put 14 formation energies 0.1 eV per atom below their measured enthalpies, and made volumes 5% too small, on average. Its competing phases and elements may have used any of our builds. Put on one zero, their energies agreed within 0.13 meV per atom in nine of ten, but about one magnetic run in fifty ended in another state."}, "notes": ["A learned potential took the relaxation's first steps, and DFT finished it. No distortion of lower symmetry was looked for, except any that an order of spins or orbitals brings, so the crystal may be unstable against one.", "The values with spin–orbit coupling rest on a further run, with no atom moved. All the others leave it out.", "The hull is built from a list of measured and predicted phases of these elements, in the same method. Most of those were relaxed by a learned potential and then loosely by DFT, which in a few left the potential's cell as it was.", "The formation energy leaves out zero-point energy, which matters with so much hydrogen, and in our tests those of compounds rich in N–H bonds lay 0.06 to 0.19 eV per atom below their measured enthalpies.", "The cohesive energy is relative to free atoms, and not to free molecules.", "An organic compound can lie far above the hull and still keep, since its bonds change only over high barriers.", "The groups are judged by their atoms' distances, and leave out bonds to metals.", "A label such as H1 counts that element's sites, in the structure's order.", "Our list of phases has no other structure of this formula, so none was compared.", "In a crystal of molecules, the gap in r²SCAN+rVV10 was typically 35 to 45% narrower than by G₀W₀ in our tests."], "structure": {"cell": {"a": 14.561, "b": 7.235, "c": 7.757, "beta": 119.1}, "sites": [["N", "4i", 0.2357, 0, 0.7201], ["H", "4i", 0.2094, 0, 0.9643], ["H", "4i", 0.3024, 0, 0.7011], ["H", "8j", 0.0398, 0.3923, 0.2421], ["H", "8j", 0.1072, 0.1751, 0.6526], ["H", "8j", 0.1471, 0.1611, 0.4683], ["H", "8j", 0.1762, 0.377, 0.0013], ["H", "8j", 0.2243, 0.2897, 0.6892], ["Sn", "2a", 0, 0, 0], ["C", "4i", 0.2758, 0, 0.9364], ["C", "8j", 0.1739, 0.1696, 0.6255], ["O", "4i", 0.416, 0, 0.6957], ["F", "4i", 0.1483, 0, 0.2049], ["F", "8j", 0.0309, 0.1929, 0.8543]], "relaxed_in": "r²SCAN+rVV10", "before_relaxation": {"source": "a calculated one from the Materials Project", "space_group": "C2/m", "cell": {"a": 14.905, "b": 7.348, "c": 8.266, "beta": 119.78}, "sites": [["N", "4i", 0.2337, 0, 0.7191], ["H", "4i", 0.2131, 0, 0.956], ["H", "4i", 0.2994, 0, 0.7014], ["H", "8j", 0.0371, 0.3927, 0.2235], ["H", "8j", 0.1033, 0.1674, 0.645], ["H", "8j", 0.1505, 0.1676, 0.4823], ["H", "8j", 0.1753, 0.3784, 0.0165], ["H", "8j", 0.22, 0.2871, 0.7001], ["Sn", "2a", 0, 0, 0], ["C", "4i", 0.2765, 0, 0.9252], ["C", "8j", 0.1722, 0.1679, 0.63], ["O", "4i", 0.4188, 0, 0.7155], ["F", "4i", 0.1485, 0, 0.1975], ["F", "8j", 0.0304, 0.1929, 0.8602]]}}, "values": {"formation_energy_eV_per_atom": -0.819, "energy_above_hull_meV_per_atom": 72, "cohesive_energy_eV_per_atom": 3.9, "band_gap_eV": 5.86, "gap_is_direct": true, "least_direct_gap_eV": 5.86, "density_g_per_cm3": 1.81, "volume_Å3_per_atom": 8.71, "magnetic_order": "none", "formation_energy_with_spin_orbit_eV_per_atom": -0.819, "band_gap_with_spin_orbit_eV": 5.86, "least_direct_gap_with_spin_orbit_eV": 5.86, "covalent_groups_of_non_metals_per_formula_unit": {"C3H10N": 2, "H2O": 2}, "dimensions_of_bonding": 0, "is_polar": false, "nearest_neighbours_Å": {"H–O": 0.98, "N–H": 1.05, "H–C": 1.09, "H–F": 1.72, "Sn–F": 1.96}, "neighbours": {"N": "1 H at 1.05 Å and 3 C (1 at 1.48 and 2 at 1.49 Å)", "H1, H4, H5, H6 and H7": "1 C at 1.09 Å", "H2": "1 N at 1.05 Å, facing 1 O at 1.67 Å (N–H···O 174°)", "H3": "1 O at 0.98 Å, facing 1 F at 1.72 Å (O–H···F 176°)", "Sn": "6 F (2 at 1.96 and 4 at 1.98 Å) [SnF₆ octahedron]", "C1 and C2": "3 H at 1.09 Å and 1 N at 1.48 to 1.49 Å", "O": "2 H at 0.98 Å (106° apart)", "F1": "1 Sn at 1.96 Å", "F2": "1 H at 1.72 Å (bonded to another atom) and 1 Sn at 1.98 Å"}, "lowest_mixture_of_other_formulas": [{"formula": "(NH4)2SnF6", "space_group": "P-3m1", "share_of_atoms": 0.415, "formation_energy_eV_per_atom": -1.547, "structure_is_from": "the Materials Project"}, {"formula": "CH4", "space_group": "I-43m", "share_of_atoms": 0.366, "formation_energy_eV_per_atom": -0.258, "structure_is_from": "the Materials Project"}, {"formula": "H2O", "space_group": "R-3", "share_of_atoms": 0.146, "formation_energy_eV_per_atom": -1.067, "structure_is_from": "the Materials Project"}, {"formula": "C", "share_of_atoms": 0.073}], "energy_above_that_mixture_meV_per_atom": 72}, "notes_on_the_results": {"notes": ["The strongest bonds, judged by their lengths, form separate C₃H₁₀N, SnF₆ and H₂O groups, and the shortest contact between those is H–O at 1.67 Å. Between atoms other than H it is O–F at 2.69 Å.", "The formation energy is relative to N₂ molecules, H₂ molecules, grey Sn, graphite, O₂ molecules and F₂ molecules.", "The relaxed crystal is itself among the listed phases, one from the Materials Project, and the Materials Project or the COD lists a sample in its space group.", "No moments survive from a start with parallel spins.", "The band gap is direct, at Γ. The valence bands are as high at a point near k = (0, 0.27, 0), to within 0.01 eV. Here k is in the reciprocal axes of the conventional cell."]}, "run_times": {"relaxation_and_ground_state": ["The learned potential PET-MAD, first guess at the structure, which DFT may not use (41 atoms): 24 s on 4 vCPUs (Intel Xeon).", "r²SCAN+rVV10 single point (41 atoms, 30 k-points, spin-polarised): 10 s on 16 vCPUs (AMD EPYC).", "r²SCAN+rVV10 single point (41 atoms, 16 k-points): 12 s on 4 vCPUs (AMD EPYC).", "r²SCAN+rVV10 relaxation, 2 runs (41 atoms): 12 s (120 k-points, 2 steps) and 22 s (30 k-points, 12 steps) on 16 vCPUs (AMD EPYC).", "r²SCAN+rVV10 single point with band energies, 2 runs (41 atoms, 30 k-points): 7 s (bands at 14 k-points) and 11 s (bands at 76 k-points) on 16 vCPUs (AMD EPYC).", "r²SCAN+rVV10+SOC single point with band energies (41 atoms, 16 k-points, bands at 12 k-points): 11 s on 16 vCPUs (AMD EPYC).", "Together these used 22 vCPU-minutes."]}}